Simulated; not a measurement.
{"formula": "NiPtZn", "space_group": "C2/m", "property": "magnetic ground state among collinear orders", "method": {"name": "r²SCAN", "program": "dft", "known_error": "On metals of V to Ni other than oxides and halides in our tests, it told rightly whether a magnet has a net moment or is an antiferromagnet in 82 of 96, made strong magnets' net moments 14% too large on average, and gave moments to 13 of 22 that have no magnetic order. Its competing phases and elements may have used any of our builds. Put on one zero, their energies agreed within 0.13 meV per atom in nine of ten, but about one magnetic run in fifty ended in another state."}, "notes": ["The moments are spins alone, and a site's is that within a sphere whose radius is about 0.4 of its atom's shortest bond.", "A label such as Ni1 counts that element's sites, in the structure's order.", "The values with spin–orbit coupling rest on a further run, with no atom moved and the spins started along c. All the others leave it out.", "Moments that are too large can reverse the polarisation's sign, as they do in iron.", "In our tests r²SCAN made most magnetic metals' net moments too large, a few by over half. A weak moment can be several times too large, and even a large one may not be real."], "caution": "Some of these results are doubtful; see the notes after them.", "structure": {"cell": {"a": 8.029, "b": 3.841, "c": 5.221, "beta": 103.66}, "sites": [["Ni", "2a", 0, 0, 0], ["Ni", "2c", 0, 0, 0.5], ["Pt", "4i", 0.3356, 0, 0.1766], ["Zn", "4i", 0.3372, 0, 0.6704]], "relaxed_in": "r²SCAN", "starting_structure": "a calculated one from the Alexandria database"}, "values": {"magnetic_order": "ferromagnetic", "kind_of_order_is_decided_in_this_method": true, "net_moment_μB_per_formula_unit": 0.62, "magnetisation_T": 0.19, "site_moments_μB": {"Ni1": 0.81, "Ni2": 0.4, "Pt": 0.11}, "spin_polarisation_at_fermi_level_percent": -44, "with_spin_orbit": {"sizes_of_spin_moments_μB": {"Ni": {"from": 0.36, "to": 0.79}}, "net_spin_moment_μB_per_formula_unit": 0.6}, "without_it_on_the_same_k_points": {"sizes_of_spin_moments_μB": {"Ni": {"from": 0.39, "to": 0.83}}, "net_spin_moment_μB_per_formula_unit": 0.64}, "list_of_orders": [{"order": "parallel spins", "energy_meV_per_magnetic_atom": 0}, {"order": "spins opposed in none of the Ni1–Ni1 pairs at 3.84 Å, none at 4.45 Å and all at 5.22 Å (0.8 μB on only half of the Ni)", "energy_meV_per_magnetic_atom": 25}, {"order": "spins opposed in all of the Ni1–Ni1 pairs at 3.84 Å, half at 4.45 Å and none at 5.22 Å", "energy_meV_per_magnetic_atom": 33}, {"order": "spins opposed in none of the Ni1–Ni1 pairs at 3.84 Å, half at 4.45 Å and all at 5.22 Å (0.8 μB on only half of the Ni)", "energy_meV_per_magnetic_atom": 42}]}, "ground_state": {"method": "r²SCAN", "program": "dft", "energy_above_hull_meV_per_atom": 63}, "notes_on_the_results": {"notes": ["By their coarse meshes of k-points, the list's energies can be several meV off.", "The polarisation is averaged over about 0.1 eV, and is negative since it favours the minority spin.", "This is the lowest state found from 11 collinear starts. The list's distances and energies, per magnetic atom, are from rougher runs with fewer k-points, on the structure relaxed from parallel spins. With the two compared states relaxed and with the full k-points, the best other state lies 20 meV per magnetic atom higher. The list leaves out further states, from +46 up. The atoms that count as magnetic here are half of the Ni."]}}